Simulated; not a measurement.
{"formula": "BaTaSbO6", "space_group": "P-31c", "property": "relaxed structure and formation energy", "method": {"name": "r²SCAN", "program": "dft", "known_error": "On oxides and halides in our tests, it missed measured formation enthalpies by 0.07 eV per atom and volumes by 1% on average. Its competing phases and elements may have used any of our builds. Put on one zero, their energies agreed within 0.13 meV per atom in nine of ten, but about one magnetic run in fifty ended in another state."}, "notes": ["A learned potential took the relaxation's first steps, and DFT finished it. No distortion of lower symmetry was looked for, except any that an order of spins or orbitals brings, so the crystal may be unstable against one.", "The values with spin–orbit coupling rest on a further run, with no atom moved. All the others leave it out.", "The hull is built from a list of measured and predicted phases of these elements, in the same method. Most of those were relaxed by a learned potential and then loosely by DFT, which in a few left the potential's cell as it was.", "In our tests the cohesive energies of 22 transition metals missed by 0.4 eV per atom on average, and a compound carries its elements' errors in proportion.", "The formation energy is relative to bcc Ba, bcc Ta, rhombohedral Sb and O₂ molecules.", "Our list of phases has no other structure of this formula, so none was compared.", "In a wide-gap oxide of Ti, V, Nb, Ta, Mo or W, the gap in r²SCAN is typically 0 to 15% below the measured edge of absorption, by our tests."], "structure": {"cell": {"a": 5.363, "c": 11.422}, "sites": [["Ba", "2b", 0, 0, 0], ["Ta", "2c", "1/3", "2/3", 0.25], ["Sb", "2d", "2/3", "1/3", 0.25], ["O", "12i", -0.0006, 0.3917, 0.1524]], "relaxed_in": "r²SCAN", "before_relaxation": {"source": "a calculated one from the Alexandria database", "space_group": "P-31c", "cell": {"a": 5.425, "c": 11.549}, "sites": [["Ba", "2b", 0, 0, 0], ["Ta", "2c", "1/3", "2/3", 0.25], ["Sb", "2d", "2/3", "1/3", 0.25], ["O", "12i", 0.0005, 0.3926, 0.1523]]}}, "values": {"formation_energy_eV_per_atom": -2.637, "energy_above_hull_meV_per_atom": 42, "cohesive_energy_eV_per_atom": 5.92, "band_gap_eV": 3.55, "gap_is_direct": true, "least_direct_gap_eV": 3.55, "density_g_per_cm3": 6.26, "volume_Å3_per_atom": 15.81, "magnetic_order": "none", "formation_energy_with_spin_orbit_eV_per_atom": -2.631, "band_gap_with_spin_orbit_eV": 3.53, "least_direct_gap_with_spin_orbit_eV": 3.53, "dimensions_of_bonding": 3, "is_polar": false, "nearest_neighbours_Å": {"Sb–O": 1.99, "Ta–O": 2.0, "Ba–O": 2.73}, "neighbours": {"Ba": "6 O at 2.73 Å [BaO₆ octahedron, angles 84 to 96°]", "Ta": "6 O at 2.00 Å [TaO₆ octahedron, angles 78 to 100°]", "Sb": "6 O at 1.99 Å [SbO₆ octahedron, angles 78 to 100°]", "O": "1 Sb at 1.99 Å, 1 Ta at 2.00 Å (Sb–O–Ta 102°) and 1 Ba at 2.73 Å"}, "shortest_distances_of_other_pairs_Å": {"Ta–Sb": 3.1}, "lowest_mixture_of_other_formulas": [{"formula": "BaSb2O6", "space_group": "P-31m", "share_of_atoms": 0.5, "formation_energy_eV_per_atom": -2.075, "structure_is_from": "the Materials Project"}, {"formula": "BaTa2O6", "space_group": "Pbam", "share_of_atoms": 0.5, "formation_energy_eV_per_atom": -3.283, "structure_is_by_analogy": true}], "energy_above_that_mixture_meV_per_atom": 42}, "notes_on_the_results": {"notes": ["Through its 6 O, Ba shares corners with 6 Ta and 6 Sb. Through its 6 O, Ta shares edges with 3 Sb, and corners with 6 Ba. Through its 6 O, Sb shares edges with 3 Ta, and corners with 6 Ba.", "No moments survive from a start with parallel spins.", "The band gap is direct, at Γ."]}, "run_times": {"relaxation_and_ground_state": ["The learned potential PET-MAD, first guess at the structure, which DFT may not use (18 atoms): 15 s on 4 vCPUs (AMD EPYC).", "r²SCAN single point, 3 runs (18 atoms): from 10 s (32 k-points) to 20 s (196 k-points) on 4 vCPUs (AMD EPYC), summing to 50 s.", "r²SCAN relaxation (18 atoms, 48 k-points, 5 steps): 18 s on 4 vCPUs (AMD EPYC).", "r²SCAN single point with band energies, 2 runs (18 atoms, 48 k-points): 12 s (bands at 3 k-points) and 18 s (bands at 35 k-points) on 4 vCPUs (AMD EPYC).", "r²SCAN+SOC single point with band energies (18 atoms, 32 k-points, bands at 7 k-points): 12 s on 16 vCPUs (AMD EPYC).", "Together these used 11 vCPU-minutes."]}}